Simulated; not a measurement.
{"formula": "Sc6IrGa5", "space_group": "Cmmm", "property": "relaxed structure and formation energy", "method": {"name": "r²SCAN", "program": "dft", "known_error": "On alloys and other crystals with few anions or none in our tests, it missed measured formation enthalpies by 0.05 eV per atom and volumes by 1.5% on average. Its competing phases and elements may have used any of our builds. Put on one zero, their energies agreed within 0.13 meV per atom in nine of ten, but about one magnetic run in fifty ended in another state."}, "notes": ["A learned potential took the relaxation's first steps, and DFT finished it. No distortion of lower symmetry was looked for, except any that an order of spins or orbitals brings, so the crystal may be unstable against one.", "The values with spin–orbit coupling rest on a further run, with no atom moved. All the others leave it out.", "The hull is built from a list of measured and predicted phases of these elements, in the same method. Most of those were relaxed by a learned potential and then loosely by DFT, which in a few left the potential's cell as it was.", "In our tests the cohesive energies of 22 transition metals missed by 0.4 eV per atom on average, and a compound carries its elements' errors in proportion.", "The states at the Fermi level are averaged over about 0.1 eV.", "A label such as Sc1 counts that element's sites, in the structure's order.", "The formation energy is relative to hcp Sc (ferromagnetic in r²SCAN, unlike the real metal; the moments lower that metal by about 40 meV per Sc atom), fcc Ir and α-Ga.", "Our list of phases has no other structure of this formula, so none was compared."], "values": {"formation_energy_eV_per_atom": -0.722, "energy_above_hull_meV_per_atom": 35, "cohesive_energy_eV_per_atom": 4.51, "band_gap_eV": 0.0, "states_at_fermi_level_per_eV_per_atom": 0.29, "unenhanced_sommerfeld_coefficient_mJ_per_K2_per_mol_of_atoms": 0.68, "density_g_per_cm3": 6.15, "volume_Å3_per_atom": 18.24, "magnetic_order": "none", "formation_energy_with_spin_orbit_eV_per_atom": -0.72, "band_gap_with_spin_orbit_eV": 0.0, "states_at_fermi_level_with_spin_orbit_per_eV_per_atom": 0.29, "dimensions_of_bonding": 3, "is_polar": false, "nearest_neighbours_Å": {"Sc–Ir": 2.82, "Sc–Ga": 2.85}, "neighbours": {"Sc1": "6 Ga (2 at 2.85, 2 at 2.88 and 2 at 2.92 Å), 2 Ir at 2.87 Å and 6 Sc (1 at 3.27, 4 at 3.29 and 1 at 3.32 Å)", "Sc2": "1 Ir at 2.82 Å, 7 Ga at 2.85 to 2.91 Å and 6 Sc at 3.24 to 3.39 Å", "Ir": "8 Sc (4 at 2.82 and 4 at 2.87 Å) and 6 Ga (2 at 3.30 and 4 at 3.32 Å)", "Ga1": "8 Sc (4 at 2.85 and 4 at 2.88 Å) and 2 Ir at 3.30 Å", "Ga2": "8 Sc (2 at 2.85, 4 at 2.86 and 2 at 2.91 Å), 4 Ga (2 at 3.30 and 2 at 3.34 Å) and 2 Ir at 3.32 Å", "Ga3": "8 Sc (2 at 2.88, 4 at 2.89 and 2 at 2.92 Å) and 6 Ga (2 at 3.25, 2 at 3.30 and 2 at 3.36 Å)"}, "lowest_mixture_of_other_formulas": [{"formula": "ScGa", "space_group": "Cmcm", "share_of_atoms": 0.833, "formation_energy_eV_per_atom": -0.683, "structure_is_from": "the Materials Project"}, {"formula": "ScIr", "space_group": "Pm-3m", "share_of_atoms": 0.167, "formation_energy_eV_per_atom": -1.122, "structure_is_from": "the Materials Project"}], "energy_above_that_mixture_meV_per_atom": 35}, "structure": {"cell": {"a": 4.704, "b": 14.105, "c": 6.598}, "sites": [["Sc", "4k", 0, 0, 0.2481], ["Sc", "8n", 0, 0.3368, 0.2455], ["Ir", "2b", 0.5, 0, 0], ["Ga", "2c", 0.5, 0, 0.5], ["Ga", "4i", 0, 0.1658, 0], ["Ga", "4j", 0, 0.1706, 0.5]], "relaxed_in": "r²SCAN", "before_relaxation": {"source": "a calculated one from the Alexandria database", "space_group": "Cmmm", "cell": {"a": 4.727, "b": 14.174, "c": 6.627}, "sites": [["Sc", "4k", 0, 0, 0.2479], ["Sc", "8n", 0, 0.3367, 0.2457], ["Ir", "2b", 0.5, 0, 0], ["Ga", "2c", 0.5, 0, 0.5], ["Ga", "4i", 0, 0.1662, 0], ["Ga", "4j", 0, 0.1704, 0.5]]}}, "notes_on_the_results": {"notes": ["The relaxed crystal is itself among the listed phases, one from Alexandria.", "No lower state came from starting with parallel spins."]}, "run_times": {"relaxation_and_ground_state": ["The learned potential PET-MAD, first guess at the structure, which DFT may not use (12 atoms): 12 s on 4 vCPUs (AMD EPYC).", "r²SCAN single point, 4 runs (12 atoms): from 12 s (144 k-points, light settings) to 23 s (144 k-points, spin-polarised, light settings) on 4 vCPUs, summing to 76 s.", "r²SCAN single point (12 atoms, 432 k-points): 10 s on 16 vCPUs (AMD EPYC).", "r²SCAN relaxation (12 atoms, 200 k-points, 5 steps): 14 s on 16 vCPUs (AMD EPYC).", "r²SCAN single point with band energies (12 atoms, 192 k-points, bands at 188 k-points): 11 s on 16 vCPUs (AMD EPYC).", "r²SCAN single point with density of states (12 atoms, 72 k-points, 576-point k-mesh for the density of states): 12 s on 16 vCPUs (AMD EPYC).", "r²SCAN+SOC single point with density of states (12 atoms, 72 k-points, 576-point k-mesh for the density of states): 26 s on 16 vCPUs (AMD EPYC).", "Together these used 25 vCPU-minutes."]}}